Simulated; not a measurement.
{"formula": "ScAlO3", "space_group": "Pnma", "property": "the elastic constants, and the bulk, shear and Young's moduli", "method": {"name": "small strains, starting from the crystal as relaxed in revTPSS", "program": "VASP 6.6.1", "run_in": "revTPSS", "as_run": ["VASP strained the relaxed crystal, in revTPSS."], "in_general": "The cell is strained slightly along each independent direction, its atoms are relaxed, and the elastic constants are read from the stresses, in the ground state's own method and magnetic order. The moduli are Hill's means for a dense polycrystal at 0 K. They say how a perfect crystal gives at first, and nothing of when it yields or breaks. Our DFT code, VASP or ABINIT gives the forces and stresses, and our own scripts fit the constants to them. Outside our DFT code they also relax the atoms, and they correct VASP's stress for its cutoff."}, "notes": ["VASP strained the relaxed crystal, in revTPSS."], "structure": {"cell": {"a": 5.246, "b": 7.225, "c": 4.941}, "sites": [["Sc", "4c", 0.0706, 0.25, 0.478], ["Al", "4a", 0, 0, 0], ["O", "4c", 0.4561, 0.25, 0.6204], ["O", "8d", 0.1944, 0.5614, 0.6907]], "relaxed_in": "revTPSS", "starting_structure": "a measured one from the Crystallography Open Database"}, "values": {"bulk_modulus_in_GPa": 218, "shear_modulus_in_GPa": 126, "Young's_modulus_in_GPa": 316}, "notes_on_the_results": {"notes": ["Elastic constants in GPa (atoms relaxed under strains of about 1%, x along a and y in the plane of a and b): C₁₁ = 436, C₁₂ = 152, C₁₃ = 136, C₂₂ = 315, C₂₃ = 133, C₃₃ = 385, C₄₄ = 122, C₅₅ = 116, C₆₆ = 161.", "A polycrystal, by Hill's mean: bulk modulus 218 GPa, shear modulus 126 GPa, Young's modulus 316 GPa, Poisson's ratio 0.26."]}, "run_times": {"this_calculation": ["The learned potential PET-OMat, finite-difference Hessian to precondition DFT's relaxation, 7 runs (20 atoms): 12 to 15 s each on 4 vCPUs (AMD EPYC), summing to 95 s.", "VASP, revTPSS relaxation in a fixed cell for the elastic constants, 7 runs (20 atoms, 96 k-points): from 3.6 min (2 steps) to 7.2 min (3 steps) on 16 vCPUs, summing to 41 min.", "Together these used 11 vCPU-hours."]}}